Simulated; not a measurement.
{"formula": "Ca3SbBO3", "space_group": "P6_3/mmc", "property": "point defect", "of": {"defect": "O vacancy"}, "method": {"name": "DD-RSH-CAM supercell at one k-point, with the atoms held where r²SCAN left them after a search in PBEsol, and corrected for its size", "program": "VASP 6.6.1, with our DFT code for the band gap and the permittivities, and pydefect 0.10.1 for the correction", "known_error": "Seven anion vacancies' levels were 0.2 eV from measured ones on average."}, "notes": ["Charges from +2 to −2 were calculated, in a supercell of 64 atoms whose images lie 10.3 Å apart. There, at one mean-value k-point, away from Γ, VASP relaxed eight defect structures with PBEsol, and then, with r²SCAN, the best at each charge that the defect held. A relaxation stops, often at its first step in the second functional, once it is predicted to gain under 4 meV more in the first or 8 meV in the second, and that gain is counted. One that runs out of steps may have up to 50 meV left. The size correction (after Kumagai and Oba) uses a static permittivity of 10.0 to 13.8 by axis.", "The remaining notes are on the crystal's structure and ground state.", "The gap in r²SCAN is typically 20 to 30% too narrow, by our tests.", "With spin–orbit coupling a gap in r²SCAN is usually too narrow, so it needn't be nearer the real one than the gap without."], "caution": "Some of these results are doubtful; see the notes after them.", "values": {"stable_charges": null, "transition_levels": null}, "structure": {"cell": {"a": 5.132, "c": 12.781}, "sites": [["Ca", "2b", 0, 0, 0.25], ["Ca", "4f", "1/3", "2/3", 0.6135], ["Sb", "2a", 0, 0, 0], ["B", "2c", "1/3", "2/3", 0.25], ["O", "6h", 0.4879, 0.9758, 0.25]], "relaxed_in": "r²SCAN", "starting_structure": "a calculated one, made by putting other elements into a structure from the Materials Project or the Crystallography Open Database and relaxing it with the learned potential PET-OMat"}, "ground_state": {"method": "r²SCAN", "program": "our DFT code", "energy_above_hull_meV_per_atom": 0, "magnetic_order": "none"}, "notes_on_the_results": {"notes": ["VASP then ran DD-RSH-CAM on five of the defect's structures and on the perfect cell, with the atoms held. Those are the states that were stable in r²SCAN or might become so, and the hybrid hasn't tested any other charge. The valence-band top is the perfect cell's highest level, moved by r²SCAN's step from its k-point to the true top, and the gap of 3.4 eV is DD-RSH-CAM's by our DFT code. These values leave out spin–orbit coupling, which narrows the ground state's gap by 0.16 eV. DD-RSH-CAM's share of exact exchange falls from 100% at short range to 20% at long range, which is the inverse of the crystal's electronic permittivity, and is half way between at 0.4 Å.", "Its levels in DD-RSH-CAM aren't settled, since not every run finished soundly.", "Counting from the valence-band top, the study from r²SCAN's energies, in HSE06's gap of 2.9 eV, has (+2/+1) at 0.42 eV; (+1/0) at 0.77 eV. That puts (+2/+1) 2.48 eV and (+1/0) 2.13 eV below HSE06's conduction-band bottom.", "These further numbers aren't settled. By DD-RSH-CAM's own states, at +2, +1, 0 and −1, (+2/+1) lies 1.02 eV above the valence-band top, and (+1/0) lies 1.33 eV above the valence-band top."]}, "run_times": {"this_property": ["Our DFT code, r²SCAN DFPT permittivity and Born charges with their ground state (16 atoms, 81 k-points, further k-points of its own for the field's response): 25 s on 16 vCPUs (AMD EPYC).", "Our DFT code, RPA@r²SCAN dielectric matrix at one q-point with its ground state (16 atoms, 4 k-points, 1,216 empty bands, 150 eV screening cutoff): 32 s on 16 vCPUs (Intel Xeon).", "Our DFT code, DD-RSH-CAM single point (16 atoms, 50 k-points): 65 s on 16 vCPUs (Intel Xeon).", "Our DFT code, DD-RSH-CAM's screened stand-in single point with band energies (16 atoms, 50 k-points, bands at 1 k-point): 71 s on 16 vCPUs (Intel Xeon).", "Our DFT code, r²SCAN single point (16 atoms, 50 k-points): 10 s on 4 vCPUs (Intel Xeon).", "Our DFT code, HSE06 single point with band energies (16 atoms, 50 k-points, bands at 1 k-point): 49 s on 16 vCPUs (Intel Xeon).", "Our DFT code, r²SCAN single point with band energies (16 atoms, 108 k-points, bands at 4 k-points): 16 s on 4 vCPUs (Intel Xeon).", "Our DFT code, r²SCAN DFPT Γ-point phonons, permittivity and Born charges with their ground state (16 atoms, 81 k-points, further k-points of its own for the field's response): 46 s on 16 vCPUs (AMD EPYC).", "pydefect, finite-size charge corrections, 14 runs: 2 to 3 s each on 4 vCPUs, summing to 30 s.", "Its runs, timed or not, include those on the perfect crystal, and the semilocal search for the defect's structures."]}}